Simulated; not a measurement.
{"formula": "SrF3", "space_group": "P2_1/m", "property": "magnetic ground state among collinear orders", "method": {"name": "r²SCAN", "program": "dft", "known_error": "On insulators without a U in our tests, it told rightly whether a magnet has a net moment or is an antiferromagnet in 124 of 135, missed measured ordered moments by 0.4 μB on average, and gave an order to 9 of 22 that really have none. Its competing phases and elements may have used any of our builds. Put on one zero, their energies agreed within 0.13 meV per atom in nine of ten, but about one magnetic run in fifty ended in another state."}, "notes": ["The moments are spins alone, and a site's is that within a sphere whose radius is about 0.4 of its atom's shortest bond.", "A label such as F1 counts that element's sites, in the structure's order.", "Where the moments lie on non-metals, the gap in r²SCAN can be far narrower than a hybrid functional's."], "caution": "Some of these results are doubtful; see the notes after them.", "structure": {"cell": {"a": 4.307, "b": 4.158, "c": 6.255, "beta": 94.63}, "sites": [["Sr", "2e", 0.2259, 0.25, 0.2834], ["F", "2e", 0.0874, 0.25, 0.8717], ["F", "2e", 0.5362, 0.25, 0.8744], ["F", "2e", 0.747, 0.25, 0.4673]], "relaxed_in": "r²SCAN", "starting_structure": "a calculated one from the Materials Project"}, "values": {"magnetic_order": "antiferromagnetic", "kind_of_order_is_decided_in_this_method": true, "net_moment_μB_per_formula_unit": 0.0, "site_moments_μB": {"F1": [0.4, -0.4], "F2": [0.46, -0.46]}, "list_of_orders": [{"order": "the ground state's order (spins opposed in all of the F1–F2 pairs at 2.37 Å, all of the F2–F2 pairs at 2.64 Å and none of the F1–F1 pairs at 5.09 Å)", "energy_meV_per_magnetic_atom": -39}, {"order": "spins opposed in all of the F1–F2 pairs at 2.37 Å, all of the F2–F2 pairs at 2.64 Å and all of the F1–F1 pairs at 5.09 Å", "energy_meV_per_magnetic_atom": -39}, {"order": "spins opposed in all of the F1–F2 pairs at 2.37 Å, none of the F2–F2 pairs at 2.64 Å and none of the F1–F1 pairs at 5.09 Å", "energy_meV_per_magnetic_atom": -39}, {"order": "parallel spins", "energy_meV_per_magnetic_atom": 0}]}, "ground_state": {"method": "r²SCAN", "program": "dft", "energy_above_hull_meV_per_atom": 48}, "notes_on_the_results": {"notes": ["By their coarse meshes of k-points, the list's energies can be several meV off.", "Learned potentials relaxed some other structures of this formula and put them higher, and DFT didn't calculate them, so one may still be lower.", "Spins are parallel out to 1.93 Å, and opposed in all of the F1–F2 pairs at 2.37 Å and in all of the F2–F2 pairs at 2.64 Å.", "This is the lowest state found from 34 collinear starts. The list's distances and energies, per magnetic atom, are from rougher runs with fewer k-points, on one structure close to the final one. With the two compared states relaxed and with the full k-points, this state lies 31 meV per magnetic atom below parallel spins. The list leaves out further states, from +0.8 up. The atoms that count as magnetic here are 2/3 of the F."]}}